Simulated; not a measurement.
{"series": "Ions by the loss of Cl from AuClL (L neutral), in the gas", "what_changes": "the ligand L", "about": "These values are gathered from the members' own records, and the series may have further members that aren't given here. A pair of members is compared in the methods that have both. The methods disagree on it if two put it in opposite orders, each by more than any stated margin, and it's otherwise too close to tell if one is within that margin. Signs are counted likewise. A percentage is null where the mean size is within the margin. Agreement between methods doesn't show that they're right.", "quantities": [{"quantity": "the threshold at 0 K of dissociative attachment, with the electron on what is lost, in eV"}, {"quantity": "the threshold at 0 K of dissociative ionisation, in eV", "methods_and_checks": ["A threshold is the least energy that an electron has to bring for the parts at rest, with no barrier or resonance calculated, and a negative one means that the step gives out energy. Single points in PySCF, in a triple-zeta basis with diffuse functions (quadruple zeta for CCSD(T)), on ωB97X-D3(BJ) structures, with a shared spin–orbit shift and, unless the value is vertical, zero-point energy. A member may never have been made. Each ion has the lowest form that any start reached. Other isomers weren't searched for, and may lie lower. The check that follows covers only the members that are marked as within it. On 16 measured thresholds of dissociative ionisation (of halomethanes, three hydrides and three carbonyls), ωB97M-V is off by a mean of 0.25 eV (2.1%), which passes the limit of 3% that was set beforehand, as do its trends."], "members": [{"member": "e⁻ + AuCl(C2H4) → Au(C2H4)⁺ + Cl + 2 e⁻ (L = C2H4, ethylene)", "ωB97M-V": 11.17, "PBE0-D3(BJ)": 11.27, "r²SCAN-D4": 11.51, "B2GP-PLYP-D3(BJ)": 11.24, "CCSD(T)": 11.26}, {"member": "e⁻ + AuCl(CO) → Au(CO)⁺ + Cl + 2 e⁻ (L = CO, carbonyl)", "ωB97M-V": 12.0, "PBE0-D3(BJ)": 12.24, "r²SCAN-D4": 12.58, "B2GP-PLYP-D3(BJ)": 12.2, "CCSD(T)": 12.14}, {"member": "e⁻ + AuCl(N2) → Au(N2)⁺ (rearranged) + Cl + 2 e⁻ (L = N2, dinitrogen)", "note": "Au(N2)⁺ has 1 new Au–N contact at a bonding distance (2.11 Å). So this value isn't comparable with an intact ion's.", "ωB97M-V": 11.96, "PBE0-D3(BJ)": 12.28, "r²SCAN-D4": 12.72, "B2GP-PLYP-D3(BJ)": 12.21, "CCSD(T)": 12.15}, {"member": "e⁻ + AuCl(CNMe) → Au(CNMe)⁺ + Cl + 2 e⁻ (L = CNMe, methyl isocyanide)", "ωB97M-V": 10.98, "PBE0-D3(BJ)": 11.13, "r²SCAN-D4": 11.4, "B2GP-PLYP-D3(BJ)": 11.1, "CCSD(T)": 11.08}, {"member": "e⁻ + AuCl(PF3) → Au(PF3)⁺ + Cl + 2 e⁻ (L = PF3, trifluorophosphine)", "ωB97M-V": 11.65, "PBE0-D3(BJ)": 11.74, "r²SCAN-D4": 11.94, "B2GP-PLYP-D3(BJ)": 11.75, "CCSD(T)": 11.71}, {"member": "e⁻ + AuCl(PH3) → Au(PH3)⁺ + Cl + 2 e⁻ (L = PH3, phosphine)", "ωB97M-V": 10.93, "PBE0-D3(BJ)": 10.99, "r²SCAN-D4": 11.19, "B2GP-PLYP-D3(BJ)": 10.96, "CCSD(T)": 10.97}, {"member": "e⁻ + AuCl(PMe3) → Au(PMe3)⁺ + Cl + 2 e⁻ (L = PMe3, trimethylphosphine)", "ωB97M-V": 10.24, "PBE0-D3(BJ)": 10.21, "r²SCAN-D4": 10.33, "B2GP-PLYP-D3(BJ)": 10.21, "CCSD(T)": 10.25}, {"member": "e⁻ + AuCl(NH3) → Au(NH3)⁺ + Cl + 2 e⁻ (L = NH3, ammine)", "ωB97M-V": 11.02, "PBE0-D3(BJ)": 11.15, "r²SCAN-D4": 11.4, "B2GP-PLYP-D3(BJ)": 11.14, "CCSD(T)": 11.16}], "agreement": {"margin": 0.05, "all methods": {"on_each_member's_sign": {"agree": 8, "disagree": 0}, "on_each_pair's_order": {"agree": 25, "disagree": 0, "too_close_to_tell": 3}}, "PBE0-D3(BJ) against ωB97M-V": {"on_each_member's_sign": {"agree": 8, "disagree": 0}, "on_each_pair's_order": {"agree": 25, "disagree": 0, "too_close_to_tell": 3}, "mean_difference": 0.133, "mean_absolute_difference_as_percent_of_the_mean_size": 1.2, "mean_absolute_difference_in_changes_between_members_as_percent_of_their_mean_size": 18.1}, "r²SCAN-D4 against ωB97M-V": {"on_each_member's_sign": {"agree": 8, "disagree": 0}, "on_each_pair's_order": {"agree": 25, "disagree": 0, "too_close_to_tell": 3}, "mean_difference": 0.39, "mean_absolute_difference_as_percent_of_the_mean_size": 3.5, "mean_absolute_difference_in_changes_between_members_as_percent_of_their_mean_size": 34.2}, "B2GP-PLYP-D3(BJ) against ωB97M-V": {"on_each_member's_sign": {"agree": 8, "disagree": 0}, "on_each_pair's_order": {"agree": 25, "disagree": 0, "too_close_to_tell": 3}, "mean_difference": 0.108, "mean_absolute_difference_as_percent_of_the_mean_size": 1.0, "mean_absolute_difference_in_changes_between_members_as_percent_of_their_mean_size": 15.2}, "CCSD(T) against ωB97M-V": {"on_each_member's_sign": {"agree": 8, "disagree": 0}, "on_each_pair's_order": {"agree": 25, "disagree": 0, "too_close_to_tell": 3}, "mean_difference": 0.0963, "mean_absolute_difference_as_percent_of_the_mean_size": 0.9, "mean_absolute_difference_in_changes_between_members_as_percent_of_their_mean_size": 10.2}}}, {"quantity": "the threshold at 0 K of dissociative attachment, with the electron on what remains, in eV"}]}